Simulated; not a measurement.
{"formula": "Ti4Ir2Zn3", "space_group": "C2/m", "property": "plasma frequency and Fermi velocity", "method": {"name": "r²SCAN", "program": "The DFT code and BoltzTraP2 26.3.1", "known_error": "In our tests on 28 metals, its plasma frequencies missed the measured ones by 13% in the median and were mostly too high, most of all in the magnets Fe and FeSn, at 1.7 and 2.6 times the measured."}, "notes": ["BoltzTraP2 interpolated the bands from 1045 irreducible k-points. The sums over the Fermi surface are at 300 K, without spin–orbit coupling. The plasma frequency is Drude's, unscreened. All electrons are taken to have one mean free path λ, which isn't calculated. Correlations that make electrons heavier are left out."], "structure": {"cell": {"a": 7.438, "b": 4.31, "c": 8.704, "beta": 90.77}, "sites": [["Ti", "4i", 0.0023, 0, 0.6721], ["Ti", "4i", 0.3348, 0, 0.1158], ["Ir", "4i", 0.3295, 0, 0.8178], ["Zn", "2a", 0, 0, 0], ["Zn", "4i", 0.3334, 0, 0.5082]], "relaxed_in": "r²SCAN", "starting_structure": "a calculated one from the Alexandria database"}, "values": {"plasma_frequency_eV": 2.75, "rms_fermi_velocity_1e5_m_per_s": 2.5, "resistivity_times_mean_free_path_1e-16_ohm_m2": 18.1, "lowest_plasma_frequency_eV": 2.26, "highest_plasma_frequency_eV": 2.98, "resistivity_times_mean_free_path_along_best_axis_1e-16_ohm_m2": 16.2, "resistivity_times_mean_free_path_along_worst_axis_1e-16_ohm_m2": 23.1}, "ground_state": {"method": "r²SCAN", "program": "dft", "energy_above_hull_meV_per_atom": 82, "magnetic_order": "none"}, "notes_on_the_results": {"notes": ["The plasma frequency is 2.98 eV at 2° from a, 2.95 along b and 2.26 at 2° from the normal to the ab plane, with a root mean square of 2.75. On their own k-mesh, these sums have 0.72 states per eV and atom at the Fermi level.", "The resistivity times λ is 16.2 × 10⁻¹⁶ Ω m² at 3° from a, 16.5 along b and 23.1 at 3° from the normal to the ab plane, with a harmonic mean of 18.1."]}, "run_times": {"this_property": ["r²SCAN single point with band energies, 5 runs (9 atoms, 324 k-points): from 8 s (bands at 146 k-points) to 23 s (bands at 1,045 k-points) on 16 vCPUs, summing to 65 s.", "BoltzTraP2, band interpolation and Boltzmann transport, 3 runs (9 atoms): from 4 s (6 bands, 146 irreducible k-points) to 7 s (7 bands, 1,045 irreducible k-points) on 4 vCPUs (Intel Xeon), summing to 15 s.", "Together these used 18 vCPU-minutes."]}}